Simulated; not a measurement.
{"formula": "Y2VO4(PO4)", "space_group": "I-4m2", "property": "band gap", "method": {"name": "HSE06, without phonons or spin–orbit coupling, but for the values that name the coupling", "program": "dft"}, "values": {"band_gap_eV": 4.67, "gap_type": "direct", "valence_top_at": "Γ", "conduction_bottom_at": "Γ", "least_direct_gap_eV": 4.67, "band_gap_with_spin_orbit_eV": 4.67}, "structure": {"cell": {"a": 7.03, "c": 6.154}, "sites": [["Y", "2a", 0, 0, 0], ["Y", "2c", 0, 0.5, 0.25], ["V", "2b", 0, 0, 0.5], ["P", "2d", 0, 0.5, 0.75], ["O", "8i", 0.1846, 0, 0.6786], ["O", "8i", 0.3275, 0, 0.0938]], "relaxed_in": "r²SCAN", "starting_structure": "a calculated one, made by putting other elements into a structure from the Materials Project or the Crystallography Open Database and relaxing it with the learned potential PET-OMat"}, "ground_state": {"method": "r²SCAN", "program": "dft", "energy_above_hull_meV_per_atom": 6, "band_gap_eV": 3.43, "magnetic_order": "none"}, "notes_on_the_results": {"notes": ["Spin–orbit coupling doesn't change the gap in r²SCAN on this structure, and so is taken not to change HSE06's."], "on_the_method": {"known_error": "In our tests on 35 oxides of early transition metals to which it gave over 4 eV, HSE06's gap was always wider than the measured one, mostly an edge of absorption, by 1.0 eV on average."}}, "run_times": {"this_property": ["HSE06 single point (12 atoms, 32 k-points): 12 s on 16 vCPUs (AMD EPYC).", "r²SCAN+SOC single point with band energies (12 atoms, 4×4×4 k-mesh, with a search for the band edges over many further k-points): 13 s on 16 vCPUs (AMD EPYC).", "Together these used 6.7 vCPU-minutes.", "Of these, the runs added for a study of the band edges with spin–orbit coupling (methods run: r²SCAN+SOC) used 3.5 vCPU-minutes.", "A calculation may also rest on runs that weren't added for it."]}}